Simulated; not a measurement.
{"formula": "As2Se3", "space_group": "Pnma", "property": "refractive index and optical absorption", "method": {"name": "r²SCAN+rVV10 by independent particles, moved to HSE06's gap, without excitons, local fields, phonons or spin–orbit coupling", "program": "dft", "known_error": "In our tests on 54 crystals with direct gaps over 1.2 eV, it missed the refractive index measured below the gap by 3% on average, while Abbe numbers were about a quarter too high, and absorption near the edge was often only half the measured."}, "notes": ["Local fields would lower the index and the absorption most for light polarised perpendicular to its chains.", "The onsets share the error of HSE06's gap. In our tests on 150 semiconductors to which it gave 1 to 4 eV, HSE06 missed the measured gap by 0.3 eV on average, and was up to about 1 eV too narrow in ionic ones.", "Coordinates of k are in the reciprocal axes of the conventional cell."], "caution": "Some of these results are doubtful; see the notes after them.", "structure": {"cell": {"a": 11.735, "b": 3.711, "c": 11.447}, "sites": [["As", "4c", 0.0521, 0.25, 0.1738], ["As", "4c", 0.3696, 0.25, 0.9599], ["Se", "4c", 0.0564, 0.25, 0.6239], ["Se", "4c", 0.2081, 0.25, 0.313], ["Se", "4c", 0.3675, 0.25, 0.5557]], "relaxed_in": "r²SCAN+rVV10", "starting_structure": "a calculated one from the Open Quantum Materials Database"}, "values": {"refractive_index_at_long_wavelengths": 3.86, "electronic_permittivity": 14.9, "refractive_index_at_589_nm": 4.91, "refractive_index_at_589_nm_by_polarisation": {"along a": 3.97, "along b": 5.81, "along c": 4.79}, "birefringence_at_long_wavelengths": 0.92, "birefringence_at_589_nm": 1.839, "abbe_number": null, "onset_of_direct_absorption_at_1_per_μm_eV": 1.39, "onset_above_band_gap_eV": 0.12, "onset_of_direct_absorption_at_10_per_μm_eV": 1.78, "direct_absorption_at_589_nm_per_μm": 23, "efficiency_of_an_ideal_solar_cell_0.5_μm_thick_by_direct_absorption_percent": 28.5}, "measured": ["Measured on As2Se3 (phase not stated): electronic permittivity 10.5 (along a, 300 K).", "Measured on As2Se3 (phase not stated): electronic permittivity 8.8 (along c, 300 K).", "Measured on As2Se3 (amorphous): refractive index 2.78 (at 8000 nm).", "Measured on As2Se3 (amorphous, glass): refractive index 2.93 (at 1000 nm).", "Measured on As2Se3 (phase not stated): refractive index 2.9 (single crystal, at 20000 nm, along c).", "Measured on As2Se3 (amorphous): refractive index 2.784 (at 8000 nm).", "Measured on As2Se3 (amorphous): refractive index 2.796 (at 4000 nm).", "Measured on As2Se3 (amorphous): refractive index 2.83.", "Measured on As2Se3 (phase not stated): refractive index 2.7 (single crystal, at 100000 nm, along c)."], "ground_state": {"method": "r²SCAN+rVV10", "program": "dft", "energy_above_hull_meV_per_atom": 34, "magnetic_order": "none"}, "notes_on_the_results": {"notes": ["Every transition is moved up by 0.40 eV, which makes the least direct gap 1.35 eV, as in HSE06. The band gap in HSE06 is 1.28 eV, and without phonons nothing is absorbed between the two.", "The transition across r²SCAN+rVV10's least direct gap, at a point near k = (0.22, 0, 0.33), is weak: its Kane energy 2|p|²/m is 0.27 eV, as a mean over polarisations (0.00 along a, 0.00 along b and 0.82 along c). The first transition at that point whose mean Kane energy is 1 eV or more lies 0.43 eV higher.", "Some polarisation reaches 1 per μm at 1.35 eV, and at 1.69 eV all of them do, a spread of 0.33 eV. By axis, it is first reached at 1.67 eV along a, 1.69 eV along b and 1.35 eV along c.", "Up to 8 eV, the mean ε₂, smoothed, has a peak of 27 at 3.5 eV.", "Light of 589 nm lies above the direct gap, so the index there is the real part of a complex one, which we haven't tested and which can change fast with the wavelength. The mean index rises by 0.0613 from 656 to 486 nm, for an Abbe number of 63.9, which doesn't count, since the crystal absorbs at or near those wavelengths.", "Sunlight (AM1.5G) offers 36.5 mA/cm² above the band gap of 1.28 eV, of which a film 500 nm thick on a mirror, with no reflection at its front, absorbs 31.7 by direct transitions. With only the radiative loss of a perfect absorber with that gap, a film's efficiency would be 28.5%.", "The remaining notes are on the crystal's structure and ground state.", "The crystal lies 34 meV per atom above another structure of this formula, a measured one (COD 9011471) in space group P2_1/c, whose strongest bonds, judged by their lengths, form layers.", "At its size, the gap in r²SCAN+rVV10 is typically 20 to 40% too narrow, by our tests, and can be under half the real one."]}, "run_times": {"this_property": ["HSE06 single point with band energies (20 atoms, 32 k-points, bands at 4 k-points): 58 s on 32 vCPUs (AMD EPYC).", "r²SCAN+rVV10 single point with independent-particle optics, 2 runs (20 atoms, 90 k-points): 17 s (1 k-point for the optics, 30 empty bands) and 9.0 min (91 empty bands) on 16 vCPUs (AMD EPYC).", "Together these used 3.0 vCPU-hours."]}}